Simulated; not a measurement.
{"formula": "LiTaO3", "space_group": "P2_13", "property": "Seebeck coefficient against doping and temperature", "of": {"carriers": "holes"}, "method": {"name": "Boltzmann equation at a constant relaxation time, on r²SCAN's bands with spin–orbit coupling", "program": "The DFT code and BoltzTraP2 26.3.1", "known_error": "In our only tests with gaps over 1 eV in r²SCAN, on three oxides and TiCoSb, whose gaps reach 2.2 eV, it fell short of all 14 measured coefficients, typically by a third."}, "notes": ["BoltzTraP2 interpolated the bands from 106 k-points that symmetry leaves distinct, and misses further points near the edges by about 2 meV.", "Each mass is that of one parabolic band with as many holes and the same conductivity or Seebeck coefficient.", "While one sign of carrier conducts, the coefficient depends on how the relaxation time changes with energy, and not on its length. The second set of values has scattering in proportion to the density of states, which in doped crystals missed measurements by more, nearly always falling short, and sometimes had the wrong sign.", "Doping only moves the Fermi level in the static crystal's bands, which is crude at 10²¹ per cm³. Phonon drag and polarons are left out, and whether the crystal can be so doped or so heated isn't calculated.", "The remaining notes are on the crystal's structure and ground state.", "In a wide-gap oxide of Ti, V, Nb, Ta, Mo or W, the gap in r²SCAN is typically 0 to 15% below the measured edge of absorption, by our tests."], "caution": "Some of these results are doubtful; see the notes after them.", "values": {"net_doping_per_cm3": [1e+18, 1e+19, 1e+20, 1e+21], "seebeck_coefficient_microvolt_per_K": {"300 K": [800, 602, 404, 212], "600 K": [859, 661, 462, 264], "900 K": [892, 694, 495, 297]}, "seebeck_coefficient_with_scattering_by_density_of_states_microvolt_per_K": {"300 K": [738, 540, 344, 166], "600 K": [835, 637, 439, 245], "900 K": [881, 683, 485, 288]}, "conductivity_over_relaxation_time_1e18_per_ohm_m_s": {"300 K": [0.0073, 0.073, 0.72, 6.7], "600 K": [0.0049, 0.049, 0.49, 4.7], "900 K": [0.0038, 0.038, 0.38, 3.7]}, "fermi_level_below_the_valence_band_top_eV": {"300 K": [-0.18, -0.12, -0.06, 0.0], "600 K": [-0.42, -0.3, -0.18, -0.06], "900 K": [-0.67, -0.5, -0.32, -0.13]}, "conductivity_mass_in_electron_masses": {"300 K": [3.9, 3.9, 3.9, 4.2], "600 K": [5.7, 5.7, 5.7, 6.0], "900 K": [7.4, 7.4, 7.4, 7.6]}, "seebeck_mass_in_electron_masses": {"300 K": [11, 11, 11, 11], "600 K": [8.5, 8.5, 8.5, 8.2], "900 K": [7.3, 7.3, 7.3, 7.1]}, "highest_power_factor_over_relaxation_time_1e10_W_per_m_K2_s": {"300 K": 30, "600 K": 33, "900 K": 33}, "doping_at_that_power_factor_per_cm3": {"300 K": 1e+21, "600 K": 1e+21, "900 K": 1e+21}, "seebeck_coefficient_at_that_power_factor_microvolt_per_K": {"300 K": 212, "600 K": 264, "900 K": 297}, "gap_of_these_bands_eV": 4.02}, "structure": {"cell": {"a": 5.975}, "sites": [["Li", "4a", 0.3757, 0.3757, 0.3757], ["Ta", "4a", 0.084, 0.084, 0.084], ["O", "12b", 0.0061, 0.2781, 0.3512]], "relaxed_in": "r²SCAN", "starting_structure": "a calculated one from the Alexandria database"}, "ground_state": {"method": "r²SCAN", "program": "dft", "energy_above_hull_meV_per_atom": 48, "magnetic_order": "none"}, "notes_on_the_results": {"notes": ["The bands have a gap of 4.02 eV, against a gap of 4.11 eV without spin–orbit coupling.", "Within 0.3 eV of their top, the valence bands have maxima at a point near k = (0.37, 0, 0.35) (12 valleys), at M (3 valleys, 0.03 eV lower), at a point near k = (0.18, 0.18, 0.18) (8 valleys, 0.13 eV lower), at a point near k = (0.5, 0.5, 0.27) (6 valleys, 0.23 eV lower) and further off at other points. Here k is in the reciprocal axes of the conventional cell. Valleys with a barrier of under 15 meV between them count as one.", "The highest power factor is sought among the dopings of 10¹⁷ to 10²¹ per cm³ that give the coefficient the carriers' own sign, and leave the Fermi level within 0.5 eV of the gap. At 300, 600 and 900 K it is still rising at one of those limits.", "The remaining notes are on the crystal's structure and ground state.", "The crystal lies 48 meV per atom above another structure of this formula, a measured one (COD 2101846) in space group R3c."]}, "run_times": {"this_property": ["r²SCAN+SOC single point with band energies, 3 runs (20 atoms, 54 k-points): from 17 s (bands at 2 k-points) to 69 s (bands at 122 k-points) on 16 vCPUs (Intel Xeon), summing to 1.9 min.", "BoltzTraP2, band interpolation and Boltzmann transport (20 atoms, 36 bands, 106 irreducible k-points): 8 s on 4 vCPUs (AMD EPYC).", "BoltzTraP2, band interpolation and search for valleys (20 atoms, 36 bands, 106 irreducible k-points): 3 s on 4 vCPUs (AMD EPYC).", "Together these used 30 vCPU-minutes."]}}